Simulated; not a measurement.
{"series": "the dangling bond left at site 114 in a stack of HfO₂/SiO₂ on Si(001), and in stacks of the same bonding, by the high-κ layer's share of Zr", "what_changes": "the high-κ layer's share of Zr", "about": "These values are gathered from the members' own records, and the series may have further members that aren't given here. A pair of members is compared in the methods that have both. The methods disagree on it if two put it in opposite orders, each by more than any stated margin, and it's otherwise too close to tell if one is within that margin. Signs are counted likewise. A percentage is null where the mean size is within the margin. Agreement between methods doesn't show that they're right.", "quantities": [{"quantity": "the level +1/0, in eV over the valence edge that each member names", "methods_and_checks": ["Plane-wave PAW DFT, with waves that fade out about a cutoff of 510 eV and end at 561, the one k-point (¼, ¼, ¼) and 0.01 eV of Gaussian smearing. The meta-GGA r²SCAN and the screened hybrid HSE06 each relaxed all the atoms, at a fixed lattice. Each cell is a periodic stack of 200 to 350 atoms or so, and a charge's images are corrected for in a model of layered dielectrics. Each charge has the lowest form that a search found near that site with the charge kept at the defect. Where a level lies outside the stack's gap, one of its charges is only metastable, and may lie several eV over a form that gives its carrier to the bands. A layer's band edges are calculated apart, in the same functional on a k-mesh, and lined up by the potential at its inner atoms. They are the bulk material's, and lack a thin layer's confinement, though a monolayer's are those of the lone sheet. A crystal's have r²SCAN's shift from spin–orbit coupling, which nothing else has, and a glass's lie in the tails of its bands. Against 10 measured levels of dangling bonds at Si and SiC under SiO₂, HSE06 was 0.58 eV off on average (28% of the gap). That failed our check, as it did no better between like cases than predicting no change. On Si its +1/0 levels were on average 0.31 eV too low (28%), and its 0/−1 levels 0.13 eV too high (12%). On SiC those of a C adatom over a second-layer C, which may not be the measured centre, were 2.01 eV too high (62%). Against 46 measured levels of main-group defects in bulk crystals, placed in the middle of such stacks' channels, HSE06 gave a value for 43, and was 0.13 eV off on average (7% of the gap). That missed our marks, but beat predicting no change between like cases. Against 24 measured levels of transition metals placed likewise, HSE06 was 0.18 eV off on average (13% of the gap). That passed our check. Against 9 measured levels in insulators, which are less surely assigned, HSE06 gave a value for 7, and was 0.54 eV off on average (8% of the insulator's calculated gap), mostly too low. That missed our marks, but beat predicting no change between like cases. Against 36 measured valence offsets at insulators, HSE06 was 0.73 eV off on average (36% of their size), mostly too low. That missed our marks, but beat predicting no change between like cases. HSE06's isotropic hyperfine couplings were a median of 22% from 9 measured ones. That missed our marks, but beat predicting no change between like cases."], "members": [{"member": "0%: a dangling bond on Si, backed by two Si and one O, 0.5 Å into the Si from interface 4, the lower (001) face of Si under SiO₂ (at H114), from the valence edge of Si", "HSE06": 0.24, "HISS": 0.35, "TASK": -0.19, "r²SCAN": -0.03}, {"member": "48%: a dangling bond on Si, backed by two Si and one O, 0.5 Å into the Si from interface 4, the lower (001) face of Si under SiO₂ (at H114), from the valence edge of Si", "HSE06": 0.25, "HISS": 0.36, "TASK": -0.18, "r²SCAN": -0.02}, {"member": "100%: a dangling bond on Si, backed by two Si and one O, 0.5 Å into the Si from interface 4, the lower (001) face of Si under SiO₂ (at H114), from the valence edge of Si", "HSE06": 0.26, "HISS": 0.37, "TASK": -0.17, "r²SCAN": -0.03}], "agreement": {"margin": 0.05, "HISS against HSE06": {"on_each_member's_sign": {"agree": 3, "disagree": 0}, "on_each_pair's_order": {"agree": 0, "disagree": 0, "too_close_to_tell": 3}, "mean_difference": 0.11, "mean_absolute_difference_as_percent_of_the_mean_size": 44.0, "mean_absolute_difference_in_changes_between_members_as_percent_of_their_mean_size": null}, "TASK against HSE06": {"on_each_member's_sign": {"agree": 0, "disagree": 3}, "on_each_pair's_order": {"agree": 0, "disagree": 0, "too_close_to_tell": 3}, "mean_difference": -0.43, "mean_absolute_difference_as_percent_of_the_mean_size": 172.0, "mean_absolute_difference_in_changes_between_members_as_percent_of_their_mean_size": null}, "r²SCAN against HSE06": {"on_each_member's_sign": {"agree": 0, "disagree": 0, "too_close_to_tell": 3}, "on_each_pair's_order": {"agree": 0, "disagree": 0, "too_close_to_tell": 3}, "mean_difference": -0.277, "mean_absolute_difference_as_percent_of_the_mean_size": 110.7, "mean_absolute_difference_in_changes_between_members_as_percent_of_their_mean_size": null}}}, {"quantity": "the level 0/−1, in eV over the valence edge that each member names", "methods_and_checks": ["Plane-wave PAW DFT, with waves that fade out about a cutoff of 510 eV and end at 561, the one k-point (¼, ¼, ¼) and 0.01 eV of Gaussian smearing. The meta-GGA r²SCAN and the screened hybrid HSE06 each relaxed all the atoms, at a fixed lattice. Each cell is a periodic stack of 200 to 350 atoms or so, and a charge's images are corrected for in a model of layered dielectrics. Each charge has the lowest form that a search found near that site with the charge kept at the defect. Where a level lies outside the stack's gap, one of its charges is only metastable, and may lie several eV over a form that gives its carrier to the bands. A layer's band edges are calculated apart, in the same functional on a k-mesh, and lined up by the potential at its inner atoms. They are the bulk material's, and lack a thin layer's confinement, though a monolayer's are those of the lone sheet. A crystal's have r²SCAN's shift from spin–orbit coupling, which nothing else has, and a glass's lie in the tails of its bands. Against 10 measured levels of dangling bonds at Si and SiC under SiO₂, HSE06 was 0.58 eV off on average (28% of the gap). That failed our check, as it did no better between like cases than predicting no change. On Si its +1/0 levels were on average 0.31 eV too low (28%), and its 0/−1 levels 0.13 eV too high (12%). On SiC those of a C adatom over a second-layer C, which may not be the measured centre, were 2.01 eV too high (62%). Against 46 measured levels of main-group defects in bulk crystals, placed in the middle of such stacks' channels, HSE06 gave a value for 43, and was 0.13 eV off on average (7% of the gap). That missed our marks, but beat predicting no change between like cases. Against 24 measured levels of transition metals placed likewise, HSE06 was 0.18 eV off on average (13% of the gap). That passed our check. Against 9 measured levels in insulators, which are less surely assigned, HSE06 gave a value for 7, and was 0.54 eV off on average (8% of the insulator's calculated gap), mostly too low. That missed our marks, but beat predicting no change between like cases. Against 36 measured valence offsets at insulators, HSE06 was 0.73 eV off on average (36% of their size), mostly too low. That missed our marks, but beat predicting no change between like cases. HSE06's isotropic hyperfine couplings were a median of 22% from 9 measured ones. That missed our marks, but beat predicting no change between like cases."], "members": [{"member": "0%: a dangling bond on Si, backed by two Si and one O, 0.5 Å into the Si from interface 4, the lower (001) face of Si under SiO₂ (at H114), from the valence edge of Si", "HSE06": 1.09, "HISS": 1.45, "TASK": 0.81, "r²SCAN": 0.84}, {"member": "48%: a dangling bond on Si, backed by two Si and one O, 0.5 Å into the Si from interface 4, the lower (001) face of Si under SiO₂ (at H114), from the valence edge of Si", "HSE06": 1.1, "HISS": 1.45, "TASK": 0.82, "r²SCAN": 0.85}, {"member": "100%: a dangling bond on Si, backed by two Si and one O, 0.5 Å into the Si from interface 4, the lower (001) face of Si under SiO₂ (at H114), from the valence edge of Si", "HSE06": 1.1, "HISS": 1.45, "TASK": 0.8, "r²SCAN": 0.83}], "agreement": {"margin": 0.05, "HISS against HSE06": {"on_each_member's_sign": {"agree": 3, "disagree": 0}, "on_each_pair's_order": {"agree": 0, "disagree": 0, "too_close_to_tell": 3}, "mean_difference": 0.353, "mean_absolute_difference_as_percent_of_the_mean_size": 32.2, "mean_absolute_difference_in_changes_between_members_as_percent_of_their_mean_size": null}, "TASK against HSE06": {"on_each_member's_sign": {"agree": 3, "disagree": 0}, "on_each_pair's_order": {"agree": 0, "disagree": 0, "too_close_to_tell": 3}, "mean_difference": -0.287, "mean_absolute_difference_as_percent_of_the_mean_size": 26.1, "mean_absolute_difference_in_changes_between_members_as_percent_of_their_mean_size": null}, "r²SCAN against HSE06": {"on_each_member's_sign": {"agree": 3, "disagree": 0}, "on_each_pair's_order": {"agree": 0, "disagree": 0, "too_close_to_tell": 3}, "mean_difference": -0.257, "mean_absolute_difference_as_percent_of_the_mean_size": 23.4, "mean_absolute_difference_in_changes_between_members_as_percent_of_their_mean_size": null}}}, {"quantity": "the formation energy of charge +1, in eV, from the site with its H, with atoms exchanged with their elements and the Fermi level at the valence edge that each member names", "methods_and_checks": ["Plane-wave PAW DFT, with waves that fade out about a cutoff of 510 eV and end at 561, the one k-point (¼, ¼, ¼) and 0.01 eV of Gaussian smearing. The meta-GGA r²SCAN and the screened hybrid HSE06 each relaxed all the atoms, at a fixed lattice. Each cell is a periodic stack of 200 to 350 atoms or so, and a charge's images are corrected for in a model of layered dielectrics. Each charge has the lowest form that a search found near that site with the charge kept at the defect. Where a level lies outside the stack's gap, one of its charges is only metastable, and may lie several eV over a form that gives its carrier to the bands. A layer's band edges are calculated apart, in the same functional on a k-mesh, and lined up by the potential at its inner atoms. They are the bulk material's, and lack a thin layer's confinement, though a monolayer's are those of the lone sheet. A crystal's have r²SCAN's shift from spin–orbit coupling, which nothing else has, and a glass's lie in the tails of its bands. Against 10 measured levels of dangling bonds at Si and SiC under SiO₂, HSE06 was 0.58 eV off on average (28% of the gap). That failed our check, as it did no better between like cases than predicting no change. On Si its +1/0 levels were on average 0.31 eV too low (28%), and its 0/−1 levels 0.13 eV too high (12%). On SiC those of a C adatom over a second-layer C, which may not be the measured centre, were 2.01 eV too high (62%). Against 46 measured levels of main-group defects in bulk crystals, placed in the middle of such stacks' channels, HSE06 gave a value for 43, and was 0.13 eV off on average (7% of the gap). That missed our marks, but beat predicting no change between like cases. Against 24 measured levels of transition metals placed likewise, HSE06 was 0.18 eV off on average (13% of the gap). That passed our check. Against 9 measured levels in insulators, which are less surely assigned, HSE06 gave a value for 7, and was 0.54 eV off on average (8% of the insulator's calculated gap), mostly too low. That missed our marks, but beat predicting no change between like cases. Against 36 measured valence offsets at insulators, HSE06 was 0.73 eV off on average (36% of their size), mostly too low. That missed our marks, but beat predicting no change between like cases. HSE06's isotropic hyperfine couplings were a median of 22% from 9 measured ones. That missed our marks, but beat predicting no change between like cases."], "members": [{"member": "0%: a dangling bond on Si, backed by two Si and one O, 0.5 Å into the Si from interface 4, the lower (001) face of Si under SiO₂ (at H114), from the valence edge of Si", "HSE06": 1.13, "HISS": 1.09, "r²SCAN": 1.35}, {"member": "48%: a dangling bond on Si, backed by two Si and one O, 0.5 Å into the Si from interface 4, the lower (001) face of Si under SiO₂ (at H114), from the valence edge of Si", "HSE06": 1.12, "HISS": 1.08, "r²SCAN": 1.34}, {"member": "100%: a dangling bond on Si, backed by two Si and one O, 0.5 Å into the Si from interface 4, the lower (001) face of Si under SiO₂ (at H114), from the valence edge of Si", "HSE06": 1.12, "HISS": 1.07, "r²SCAN": 1.35}], "agreement": {"margin": 0.05, "all methods": {"on_each_member's_sign": {"agree": 3, "disagree": 0}, "on_each_pair's_order": {"agree": 0, "disagree": 0, "too_close_to_tell": 3}}, "HISS against HSE06": {"on_each_member's_sign": {"agree": 3, "disagree": 0}, "on_each_pair's_order": {"agree": 0, "disagree": 0, "too_close_to_tell": 3}, "mean_difference": -0.0433, "mean_absolute_difference_as_percent_of_the_mean_size": 3.9, "mean_absolute_difference_in_changes_between_members_as_percent_of_their_mean_size": null}, "r²SCAN against HSE06": {"on_each_member's_sign": {"agree": 3, "disagree": 0}, "on_each_pair's_order": {"agree": 0, "disagree": 0, "too_close_to_tell": 3}, "mean_difference": 0.223, "mean_absolute_difference_as_percent_of_the_mean_size": 19.9, "mean_absolute_difference_in_changes_between_members_as_percent_of_their_mean_size": null}}}, {"quantity": "the formation energy of charge 0, in eV, from the site with its H, with atoms exchanged with their elements", "methods_and_checks": ["Plane-wave PAW DFT, with waves that fade out about a cutoff of 510 eV and end at 561, the one k-point (¼, ¼, ¼) and 0.01 eV of Gaussian smearing. The meta-GGA r²SCAN and the screened hybrid HSE06 each relaxed all the atoms, at a fixed lattice. Each cell is a periodic stack of 200 to 350 atoms or so, and a charge's images are corrected for in a model of layered dielectrics. Each charge has the lowest form that a search found near that site with the charge kept at the defect. Where a level lies outside the stack's gap, one of its charges is only metastable, and may lie several eV over a form that gives its carrier to the bands. A layer's band edges are calculated apart, in the same functional on a k-mesh, and lined up by the potential at its inner atoms. They are the bulk material's, and lack a thin layer's confinement, though a monolayer's are those of the lone sheet. A crystal's have r²SCAN's shift from spin–orbit coupling, which nothing else has, and a glass's lie in the tails of its bands. Against 10 measured levels of dangling bonds at Si and SiC under SiO₂, HSE06 was 0.58 eV off on average (28% of the gap). That failed our check, as it did no better between like cases than predicting no change. On Si its +1/0 levels were on average 0.31 eV too low (28%), and its 0/−1 levels 0.13 eV too high (12%). On SiC those of a C adatom over a second-layer C, which may not be the measured centre, were 2.01 eV too high (62%). Against 46 measured levels of main-group defects in bulk crystals, placed in the middle of such stacks' channels, HSE06 gave a value for 43, and was 0.13 eV off on average (7% of the gap). That missed our marks, but beat predicting no change between like cases. Against 24 measured levels of transition metals placed likewise, HSE06 was 0.18 eV off on average (13% of the gap). That passed our check. Against 9 measured levels in insulators, which are less surely assigned, HSE06 gave a value for 7, and was 0.54 eV off on average (8% of the insulator's calculated gap), mostly too low. That missed our marks, but beat predicting no change between like cases. Against 36 measured valence offsets at insulators, HSE06 was 0.73 eV off on average (36% of their size), mostly too low. That missed our marks, but beat predicting no change between like cases. HSE06's isotropic hyperfine couplings were a median of 22% from 9 measured ones. That missed our marks, but beat predicting no change between like cases."], "members": [{"member": "0%: a dangling bond on Si, backed by two Si and one O, 0.5 Å into the Si from interface 4, the lower (001) face of Si under SiO₂ (at H114), from the valence edge of Si", "HSE06": 1.37, "HISS": 1.44, "r²SCAN": 1.32}, {"member": "48%: a dangling bond on Si, backed by two Si and one O, 0.5 Å into the Si from interface 4, the lower (001) face of Si under SiO₂ (at H114), from the valence edge of Si", "HSE06": 1.37, "HISS": 1.44, "r²SCAN": 1.32}, {"member": "100%: a dangling bond on Si, backed by two Si and one O, 0.5 Å into the Si from interface 4, the lower (001) face of Si under SiO₂ (at H114), from the valence edge of Si", "HSE06": 1.37, "HISS": 1.44, "r²SCAN": 1.32}], "agreement": {"margin": 0.05, "all methods": {"on_each_member's_sign": {"agree": 3, "disagree": 0}, "on_each_pair's_order": {"agree": 0, "disagree": 0, "too_close_to_tell": 3}}, "HISS against HSE06": {"on_each_member's_sign": {"agree": 3, "disagree": 0}, "on_each_pair's_order": {"agree": 0, "disagree": 0, "too_close_to_tell": 3}, "mean_difference": 0.07, "mean_absolute_difference_as_percent_of_the_mean_size": 5.1, "mean_absolute_difference_in_changes_between_members_as_percent_of_their_mean_size": null}, "r²SCAN against HSE06": {"on_each_member's_sign": {"agree": 3, "disagree": 0}, "on_each_pair's_order": {"agree": 0, "disagree": 0, "too_close_to_tell": 3}, "mean_difference": -0.05, "mean_absolute_difference_as_percent_of_the_mean_size": 3.6, "mean_absolute_difference_in_changes_between_members_as_percent_of_their_mean_size": null}}}, {"quantity": "the formation energy of charge −1, in eV, from the site with its H, with atoms exchanged with their elements and the Fermi level at the valence edge that each member names", "methods_and_checks": ["Plane-wave PAW DFT, with waves that fade out about a cutoff of 510 eV and end at 561, the one k-point (¼, ¼, ¼) and 0.01 eV of Gaussian smearing. The meta-GGA r²SCAN and the screened hybrid HSE06 each relaxed all the atoms, at a fixed lattice. Each cell is a periodic stack of 200 to 350 atoms or so, and a charge's images are corrected for in a model of layered dielectrics. Each charge has the lowest form that a search found near that site with the charge kept at the defect. Where a level lies outside the stack's gap, one of its charges is only metastable, and may lie several eV over a form that gives its carrier to the bands. A layer's band edges are calculated apart, in the same functional on a k-mesh, and lined up by the potential at its inner atoms. They are the bulk material's, and lack a thin layer's confinement, though a monolayer's are those of the lone sheet. A crystal's have r²SCAN's shift from spin–orbit coupling, which nothing else has, and a glass's lie in the tails of its bands. Against 10 measured levels of dangling bonds at Si and SiC under SiO₂, HSE06 was 0.58 eV off on average (28% of the gap). That failed our check, as it did no better between like cases than predicting no change. On Si its +1/0 levels were on average 0.31 eV too low (28%), and its 0/−1 levels 0.13 eV too high (12%). On SiC those of a C adatom over a second-layer C, which may not be the measured centre, were 2.01 eV too high (62%). Against 46 measured levels of main-group defects in bulk crystals, placed in the middle of such stacks' channels, HSE06 gave a value for 43, and was 0.13 eV off on average (7% of the gap). That missed our marks, but beat predicting no change between like cases. Against 24 measured levels of transition metals placed likewise, HSE06 was 0.18 eV off on average (13% of the gap). That passed our check. Against 9 measured levels in insulators, which are less surely assigned, HSE06 gave a value for 7, and was 0.54 eV off on average (8% of the insulator's calculated gap), mostly too low. That missed our marks, but beat predicting no change between like cases. Against 36 measured valence offsets at insulators, HSE06 was 0.73 eV off on average (36% of their size), mostly too low. That missed our marks, but beat predicting no change between like cases. HSE06's isotropic hyperfine couplings were a median of 22% from 9 measured ones. That missed our marks, but beat predicting no change between like cases."], "members": [{"member": "0%: a dangling bond on Si, backed by two Si and one O, 0.5 Å into the Si from interface 4, the lower (001) face of Si under SiO₂ (at H114), from the valence edge of Si", "HSE06": 2.47, "HISS": 2.89, "r²SCAN": 2.16}, {"member": "48%: a dangling bond on Si, backed by two Si and one O, 0.5 Å into the Si from interface 4, the lower (001) face of Si under SiO₂ (at H114), from the valence edge of Si", "HSE06": 2.47, "HISS": 2.89, "r²SCAN": 2.16}, {"member": "100%: a dangling bond on Si, backed by two Si and one O, 0.5 Å into the Si from interface 4, the lower (001) face of Si under SiO₂ (at H114), from the valence edge of Si", "HSE06": 2.47, "HISS": 2.89, "r²SCAN": 2.15}], "agreement": {"margin": 0.05, "all methods": {"on_each_member's_sign": {"agree": 3, "disagree": 0}, "on_each_pair's_order": {"agree": 0, "disagree": 0, "too_close_to_tell": 3}}, "HISS against HSE06": {"on_each_member's_sign": {"agree": 3, "disagree": 0}, "on_each_pair's_order": {"agree": 0, "disagree": 0, "too_close_to_tell": 3}, "mean_difference": 0.42, "mean_absolute_difference_as_percent_of_the_mean_size": 17.0, "mean_absolute_difference_in_changes_between_members_as_percent_of_their_mean_size": null}, "r²SCAN against HSE06": {"on_each_member's_sign": {"agree": 3, "disagree": 0}, "on_each_pair's_order": {"agree": 0, "disagree": 0, "too_close_to_tell": 3}, "mean_difference": -0.313, "mean_absolute_difference_as_percent_of_the_mean_size": 12.7, "mean_absolute_difference_in_changes_between_members_as_percent_of_their_mean_size": null}}}]}